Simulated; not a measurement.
{"formula": "Fr2TlYBr6", "space_group": "Fm-3m", "property": "band gap", "method": {"name": "HSE06, without phonons or spin–orbit coupling, but for the values that name the coupling", "program": "dft", "known_error": "In our tests on ten halides of Tl or Pb, HSE06 without spin–orbit coupling missed the measured gap by 0.3 eV on average, either way."}, "notes": ["The change that spin–orbit coupling makes to the gap is from HSE06 made self-consistent with it.", "In our tests on five halides of Tl or Pb, HSE06's gap with the coupling was 0.4 to 1.0 eV narrower than the measured one.", "The remaining notes are on the crystal's structure and ground state.", "Nearly all the compounds of Fr from which the hull is built are copies of like elements' compounds, so a missing competing phase is likelier than usual."], "values": {"band_gap_eV": 4.42, "gap_type": "direct", "valence_top_at": "L", "conduction_bottom_at": "L", "least_direct_gap_eV": 4.42, "band_gap_with_spin_orbit_eV": 4.17, "least_direct_gap_with_spin_orbit_eV": 4.17}, "structure": {"cell": {"a": 11.778}, "sites": [["Fr", "8c", 0.25, 0.25, 0.25], ["Tl", "4a", 0, 0, 0], ["Y", "4b", 0.5, 0.5, 0.5], ["Br", "24e", 0.265, 0, 0]], "relaxed_in": "r²SCAN+rVV10", "starting_structure": "a guess, made by putting other elements into another crystal's structure, with its cell estimated from like compounds, by learned potentials and a fit to DFT's volumes"}, "ground_state": {"method": "r²SCAN+rVV10", "program": "dft", "energy_above_hull_meV_per_atom": 27, "band_gap_eV": 3.9, "band_gap_with_spin_orbit_eV": 3.68, "magnetic_order": "none"}, "run_times": {"this_property": ["HSE06 single point with band energies (10 atoms, 16 k-points, bands at 2 k-points): 21 s on 16 vCPUs (Intel Xeon).", "HSE06 single point (10 atoms, 2×2×2 k-mesh): 15 s on 16 vCPUs (Intel Xeon).", "HSE06+SOC single point (10 atoms, 2×2×2 k-mesh): 2.1 min on 32 vCPUs (Intel Xeon).", "Together these used 76 vCPU-minutes."]}}